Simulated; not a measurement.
{"formula": "Au5SnSb2", "space_group": "P2_1/m", "property": "Mössbauer parameters", "of": {"nucleus": "121Sb"}, "method": {"name": "r²SCAN", "program": "dft", "known_error": "In our tests its isomer shifts missed 16 measured ones by 0.5 mm/s on average, and its quadrupole couplings missed 83 measured ones of various elements, three of them Sb's, by 10% in the median."}, "notes": ["The parameters are for atoms at rest. Velocities are for the γ ray of 37.13 keV. The coupling is eQVzz, for the ground level's tabulated quadrupole moment Q of −543 mb (Stone, IAEA, INDC(NDS)-0833, 2021).", "The isomer shift is against InSb, from the density at the nucleus by a straight line that is fitted to the measured shifts of 16 sites. In our tests that line put InSb itself at +0.47 mm/s, and not at zero. How well it ranks similar crystals hasn't been tested.", "Spin–orbit coupling is left out, which can move the gradients at and beside Au, Sn and Sb. In our tests it moved some heavy elements' by next to nothing, and Bi's in Bi₂Se₃ by over half.", "Where the asymmetry is near 1, the signs and Vzz's axis say little."], "caution": "Some of these results are doubtful; see the notes after them.", "structure": {"cell": {"a": 4.262, "b": 12.258, "c": 6.981, "beta": 101.3}, "sites": [["Au", "2e", 0.0165, 0.25, 0.1779], ["Au", "4f", 0.2372, 0.082, 0.9585], ["Au", "4f", 0.2688, 0.1366, 0.5649], ["Sn", "2e", 0.8323, 0.25, 0.7729], ["Sb", "4f", 0.3332, 0.5805, 0.6907]], "relaxed_in": "r²SCAN", "starting_structure": "a calculated one from the Alexandria database"}, "values": {"sites": {"Sb": {"isomer_shift_mm_per_s": -1.71, "quadrupole_coupling_mm_per_s": 1.48, "Vzz_1e21_V_per_m2": 3.37, "asymmetry": 0.98}}}, "ground_state": {"method": "r²SCAN", "program": "dft", "energy_above_hull_meV_per_atom": 42, "magnetic_order": "none"}, "notes_on_the_results": {"notes": ["At Sb, a coarser mesh of k-points changes the quadrupole coupling by 0.10 mm/s.", "At Sb the asymmetry is so near 1 that the quadrupole coupling and Vzz have no sign.", "By Löwdin's projections, Sb's valence shell holds 1.83 s and 3.49 p electrons, of which the p orbital along the axis of Vzz holds 1.15 electrons, and the two across it 1.17 each on average. These counts move charge from anions to cations, so they compare only between sites with like neighbours, and to about 0.03 electron. In our tests an imbalance of under 0.2 electron followed the gradient poorly. In a few test crystals an s electron was worth about −19 mm/s of shift, and a p electron +1."]}, "run_times": {"this_property": ["r²SCAN single point with electric field gradients, 2 runs (16 atoms): 49 s (240 k-points) and 63 s (560 k-points) on 16 vCPUs (Intel Xeon).", "r²SCAN single point (16 atoms, 240 k-points): 54 s on 16 vCPUs (Intel Xeon).", "Together these used 44 vCPU-minutes."]}}